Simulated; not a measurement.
{"formula": "AlN", "crystal": "AlN", "space_group": "P6_3mc", "property": "how much a point defect lowers the lattice thermal conductivity", "of": {"defect": "Ni between the atoms", "charge": 0, "unpaired_electrons": 0, "masses_amu": {"Ni": 58.7}, "1e20_per_cm3_as_percent_of_the_atoms": 0.1}, "series": ["Defects between the atoms in AlN, at a charge of 0, as scatterers of heat", "Ni between the atoms in AlN, at each charge, as a scatterer of heat", "Ni between the atoms in different crystals, at a charge of 0, as a scatterer of heat"], "method": {"programs": "VASP 6.6.1 for the forces, phono3py 4.13 for three-phonon scattering and the Boltzmann equation, FourPhonon 1.3 for four-phonon scattering, and our own scripts for the sum over the three lowest branches, isotope scattering (by Tamura's formula), relaxations, force constants and T-matrix", "steps": ["The defect's spin and starting structure were taken from a separate search of ours in VASP, among several structures. By that search's energies in r²SCAN, set against HSE06's band edges, this is its stable charge for Fermi levels from 2.71 to 5.53 eV above the valence-band top, in a gap of 5.6 eV.", "It was relaxed in r²SCAN in supercells of 72 and 192 sites, and from r²SCAN's structure in HSE06 and in PBEsol in 72, each at that method's own lattice constants. Since one k-point can distort a defect in the small supercell, r²SCAN relaxed it there with 3 symmetric ones, and the force that one alone then leaves was taken out of the other two methods' relaxations. Its distances and stretching constants are given for the large supercell in r²SCAN, and for the small one in the other two.", "In each of those, force constants were calculated for the guest and its first neighbours, and for any far-moved or spin-bearing atoms and their neighbours, by moves of ±0.02 Å, with symmetry used for equivalent atoms. In r²SCAN's small supercell that was done for the nearest 15 atoms, out to about the second neighbours, and every method takes the outer ones' part from there. HSE06 and PBEsol take the change from the small supercell to the large one from r²SCAN. Further out, to about 9 Å, the change in the force constants comes from the defect's strain and the pure crystal's third-order constants.", "Each phonon's rate of scattering is the T-matrix's, which holds to all orders for one defect in an endless crystal (after Mingo and others, 2010). It's averaged over the defect's orientations, multiplied by the concentration, and added to the phonon's other rates. A rate that is given for a frequency is a weighted mean over the phonons within about 12% of it, each scaled to it as the fourth power (or within about 20% and as the square, for the pure crystal's). So near a sharp resonance it can be far from the rate at that very frequency. Mass and bonds interfere, so their separate parts don't add up to the whole. A resonance here is a frequency at which one scattering channel's phase shift rises through an odd multiple of π/2, where that channel scatters as strongly as it can. It may be sharp or very broad, and is counted only if the shift goes on by at least 0.1π before it falls back. The shifts are found with the crystal's spectrum smoothed over about 0.2% of its highest frequency, so a resonance that needs a sharper feature of that spectrum, such as a flat band's edge, isn't counted. In 200 tests on coarser grids of frequencies and wavevectors, 96% gave the same result within 3%. In the others the lowest resonance moved by up to 60%, or was found on only one grid.", "The pure crystal was relaxed in each method, at 0 K and with no thermal expansion. HSE06's was relaxed in r²SCAN with the hybrid's change in the forces and stress added, as found in a supercell of 72 atoms.", "Its harmonic force constants come from moving each atom by ±0.02 Å, in r²SCAN in a supercell of 192 atoms. HSE06's and PBEsol's are those, plus the method's own difference from r²SCAN in 72 atoms. Each supercell has one k-point, away from Γ, and a cutoff of 420 eV. The dipoles' long-range part has VASP's Born charges in PBEsol, and the electronic permittivity in r²SCAN from our DFT code. It's multiplied by 1.01 in HSE06 and 0.92 in PBEsol, as fitted to their distant force constants.", "Its third- and fourth-order constants were fitted to the forces in small, randomly shaken supercells, in r²SCAN and in PBEsol. HSE06 has no fit of its own. It takes r²SCAN's, with the third order multiplied by 0.99, the ratio of the two methods' cubic forces in one shaken supercell.", "The conductivity is the lattice's alone, with three-phonon, four-phonon and natural isotope scattering, and is a mean over directions unless one is named. Relaxation times were summed over a mesh of 10,625 wavevectors, except in the three lowest branches, which our own script summed over 6,000 distinct ones that crowd towards Γ. There the three- and four-phonon rates are interpolated, with the three-phonon ones near Γ calculated on meshes two and four times as fine. For longer waves than were calculated, both are taken to fall as the square of the frequency. What the full solution of the Boltzmann equation adds to the relaxation times' result was taken from a mesh of 2,025 wavevectors, and the tunnelling between branches was added."], "known_error": "This method missed our pass mark against measurements at 300 K. For 11 impurities that give few free carriers, r²SCAN's added thermal resistivity is typically off by a factor of 1.6, either way, where the mark was 1.5. The worst three are off by 2.5 to 3, and the conductivity itself typically by 22%. Of 21 pairs of their samples that differ clearly, 15 are in the right order. A twelfth impurity gave no result. No interstitial is in that check. The change in the force constants is cut off beyond the nearest atoms, in every method alike. Against r²SCAN's own forces for a frozen sound wave, on ten dopants, that put the bonds' part of the scattering off by about 10% in the middle of the acoustic band, and by a typical factor of 1.5 (2.7 at worst) at the lowest frequencies tested, either way. Against published calculations of 12 defects, r²SCAN's added resistivity is within 40% for nine. For three shallow dopants it's about two to four times smaller than theirs, which we haven't explained."}, "results": {"r²SCAN": {"mean_conductivity_at_300_K_W_per_m_K": {"pure": 339, "1e17 per cm³": 338, "1e18 per cm³": 329, "1e19 per cm³": 276, "1e20 per cm³": 146, "1e21 per cm³": 47.3}, "defects_per_cm3_that_lower_it_by": {"a tenth": 4.2e+18, "half": 6.9e+19}, "with_1e20_defects_per_cm3": {"fall_at_300_K_percent": 57, "added_thermal_resistivity_at_300_K_m_K_per_kW": 3.9, "conductivity_at_300_K_with_part_of_the_scattering_W_per_m_K": {"the change of the bonds alone, as if the guest had no mass": 212}, "other_conductivities_W_per_m_K": {"across c, at 300 K": {"pure": 347, "with_defects": 145}, "along c, at 300 K": {"pure": 324, "with_defects": 150}, "at 200 K": {"pure": 724, "with_defects": 207}, "at 400 K": {"pure": 219, "with_defects": 115}, "at 600 K": {"pure": 129, "with_defects": 81.7}, "with boundaries that limit free paths to 20 nm, at 300 K": {"pure": 36.8, "with_defects": 28.3}, "with boundaries that limit free paths to 100 nm, at 300 K": {"pure": 103, "with_defects": 58.1}, "with boundaries that limit free paths to 1000 nm, at 300 K": {"pure": 227, "with_defects": 94.8}}, "below_which_half_of_the_heat_is_carried_by_relaxation_times_at_300_K": {"frequency_THz": {"pure": 5.4}, "free_path_nm": {"pure": 280}}, "mean_scattering_rates_of_phonons_at_300_K_per_ns": {"2 THz": {"by_the_defects": 0.92, "by_their_bonds_alone": 0.12, "in_the_pure_crystal": 3.2}, "3 THz": {"by_the_defects": 8.5, "by_their_bonds_alone": 0.7, "in_the_pure_crystal": 7.0}, "4 THz": {"by_the_defects": 100, "by_their_bonds_alone": 2.7, "in_the_pure_crystal": 13}, "6 THz": {"by_the_defects": 79, "by_their_bonds_alone": 22, "in_the_pure_crystal": 32}, "8 THz": {"by_the_defects": 93, "by_their_bonds_alone": 100, "in_the_pure_crystal": 63}, "12 THz": {"by_the_defects": 99, "by_their_bonds_alone": 160, "in_the_pure_crystal": 150}}}, "lowest_resonance": {"frequency_THz": 4.7}, "the_guest's_neighbours": [{"to": "3 N", "distance_Å": 1.94, "stretching_constant_eV_per_Å2": 9.1}, {"to": "3 Al", "distance_Å": 2.17, "stretching_constant_eV_per_Å2": 8.7}, {"to": "3 Al", "distance_Å": 2.39, "stretching_constant_eV_per_Å2": 3.4}], "principal_stiffnesses_against_moving_that_atom_alone_eV_per_Å2": {"Ni": [11.4, 16.4, 16.4]}}, "HSE06": {"mean_conductivity_at_300_K_W_per_m_K": {"pure": 334, "1e17 per cm³": 333, "1e18 per cm³": 324, "1e19 per cm³": 273, "1e20 per cm³": 148, "1e21 per cm³": 48.0}, "defects_per_cm3_that_lower_it_by": {"a tenth": 4.3e+18, "half": 7.2e+19}, "with_1e20_defects_per_cm3": {"fall_at_300_K_percent": 56, "added_thermal_resistivity_at_300_K_m_K_per_kW": 3.8, "conductivity_at_300_K_with_part_of_the_scattering_W_per_m_K": {"the change of the bonds alone, as if the guest had no mass": 214}, "other_conductivities_W_per_m_K": {"across c, at 300 K": {"pure": 342, "with_defects": 146}, "along c, at 300 K": {"pure": 320, "with_defects": 151}, "at 200 K": {"pure": 712, "with_defects": 209}, "at 400 K": {"pure": 216, "with_defects": 116}, "at 600 K": {"pure": 127, "with_defects": 81.9}, "with boundaries that limit free paths to 20 nm, at 300 K": {"pure": 36.8, "with_defects": 28.6}, "with boundaries that limit free paths to 100 nm, at 300 K": {"pure": 102, "with_defects": 59.1}, "with boundaries that limit free paths to 1000 nm, at 300 K": {"pure": 224, "with_defects": 96.5}}, "below_which_half_of_the_heat_is_carried_by_relaxation_times_at_300_K": {"frequency_THz": {"pure": 5.3}, "free_path_nm": {"pure": 280}}, "mean_scattering_rates_of_phonons_at_300_K_per_ns": {"2 THz": {"by_the_defects": 0.94, "by_their_bonds_alone": 0.11, "in_the_pure_crystal": 3.3}, "3 THz": {"by_the_defects": 8.9, "by_their_bonds_alone": 0.67, "in_the_pure_crystal": 7.1}, "4 THz": {"by_the_defects": 110, "by_their_bonds_alone": 2.6, "in_the_pure_crystal": 14}, "6 THz": {"by_the_defects": 75, "by_their_bonds_alone": 21, "in_the_pure_crystal": 32}, "8 THz": {"by_the_defects": 89, "by_their_bonds_alone": 93, "in_the_pure_crystal": 65}, "12 THz": {"by_the_defects": 89, "by_their_bonds_alone": 160, "in_the_pure_crystal": 150}}}, "lowest_resonance": {"frequency_THz": 4.5}, "the_guest's_neighbours": [{"to": "3 N", "distance_Å": 1.94, "stretching_constant_eV_per_Å2": 9.0}, {"to": "3 Al", "distance_Å": 2.17, "stretching_constant_eV_per_Å2": 8.4}, {"to": "3 Al", "distance_Å": 2.38, "stretching_constant_eV_per_Å2": 3.5}], "principal_stiffnesses_against_moving_that_atom_alone_eV_per_Å2": {"Ni": [10.7, 15.8, 15.8]}}, "PBEsol": {"mean_conductivity_at_300_K_W_per_m_K": {"pure": 308, "1e17 per cm³": 307, "1e18 per cm³": 300, "1e19 per cm³": 252, "1e20 per cm³": 134, "1e21 per cm³": 43.1}, "defects_per_cm3_that_lower_it_by": {"a tenth": 4.3e+18, "half": 6.9e+19}, "with_1e20_defects_per_cm3": {"fall_at_300_K_percent": 57, "added_thermal_resistivity_at_300_K_m_K_per_kW": 4.2, "conductivity_at_300_K_with_part_of_the_scattering_W_per_m_K": {"the change of the bonds alone, as if the guest had no mass": 193}, "other_conductivities_W_per_m_K": {"across c, at 300 K": {"pure": 314, "with_defects": 132}, "along c, at 300 K": {"pure": 297, "with_defects": 138}, "at 200 K": {"pure": 644, "with_defects": 186}, "at 400 K": {"pure": 201, "with_defects": 106}, "at 600 K": {"pure": 118, "with_defects": 75.3}, "with boundaries that limit free paths to 20 nm, at 300 K": {"pure": 35.5, "with_defects": 27.3}, "with boundaries that limit free paths to 100 nm, at 300 K": {"pure": 97.6, "with_defects": 55.3}, "with boundaries that limit free paths to 1000 nm, at 300 K": {"pure": 211, "with_defects": 89.4}}, "below_which_half_of_the_heat_is_carried_by_relaxation_times_at_300_K": {"frequency_THz": {"pure": 5.2}, "free_path_nm": {"pure": 260}}, "mean_scattering_rates_of_phonons_at_300_K_per_ns": {"2 THz": {"by_the_defects": 1.1, "by_their_bonds_alone": 0.15, "in_the_pure_crystal": 3.7}, "3 THz": {"by_the_defects": 10, "by_their_bonds_alone": 0.91, "in_the_pure_crystal": 7.8}, "4 THz": {"by_the_defects": 120, "by_their_bonds_alone": 3.4, "in_the_pure_crystal": 15}, "6 THz": {"by_the_defects": 77, "by_their_bonds_alone": 32, "in_the_pure_crystal": 36}, "8 THz": {"by_the_defects": 100, "by_their_bonds_alone": 100, "in_the_pure_crystal": 70}, "12 THz": {"by_the_defects": 95, "by_their_bonds_alone": 170, "in_the_pure_crystal": 180}}}, "lowest_resonance": {"frequency_THz": 4.6}, "the_guest's_neighbours": [{"to": "3 N", "distance_Å": 1.93, "stretching_constant_eV_per_Å2": 8.6}, {"to": "3 Al", "distance_Å": 2.18, "stretching_constant_eV_per_Å2": 8.5}, {"to": "3 Al", "distance_Å": 2.39, "stretching_constant_eV_per_Å2": 3.6}], "principal_stiffnesses_against_moving_that_atom_alone_eV_per_Å2": {"Ni": [11.1, 15.8, 15.8]}}}, "agreement": "At 300 K, 1e20 of these defects per cm³ lower the mean conductivity by 57% in r²SCAN, 56% in HSE06 and 57% in PBEsol. So the methods agree closely on the added resistivity, whose largest value is 1.12 times the smallest. The lowest resonance is at 4.7 THz in r²SCAN, 4.5 THz in HSE06 and 4.6 THz in PBEsol.", "structure": {"host": {"cell_in_Å": {"r²SCAN": {"a": 3.105, "c": 4.976}, "HSE06": {"a": 3.104, "c": 4.975}, "PBEsol": {"a": 3.113, "c": 4.982}}, "sites_in_r²SCAN": [["Al", "2b", 0.3333, 0.6667, 0.0017], ["N", "2b", 0.3333, 0.6667, 0.3833]], "starting_structure": "a measured one from the Crystallography Open Database"}, "the_guest's_place_in_r²SCAN_as_fractions_of_the_cell": [0.001, 0.001, 0.307], "nearby_atoms_in_r²SCAN_in_Å_from_the_guest_with_x_along_a_and_y_in_the_plane_of_a_and_b": [["Ni", 0.0, 0.0, 0.0], ["N", 1.64, -0.95, 0.39], ["N", -0.01, 1.9, 0.39], ["N", -1.64, -0.95, 0.39], ["Al", 1.65, 0.95, 1.04], ["Al", 0.0, -1.91, 1.04], ["Al", -1.65, 0.95, 1.04], ["Al", 1.57, -0.91, -1.56], ["Al", 0.0, 1.81, -1.56], ["Al", -1.57, -0.91, -1.56], ["N", 1.57, 0.91, -2.15], ["N", 0.0, -1.82, -2.15], ["N", -1.58, 0.91, -2.15]]}, "notes": {"on all the methods": ["These values are for this defect alone, spread at random, with no clusters or precipitates. The higher concentrations may be far more than the crystal can dissolve.", "Spin–orbit coupling is left out.", "In r²SCAN, the added resistivity at 1e20 per cm³ changes by 1.8% without the finest mesh of wavevectors, by relaxation times, and by 1.2% if the second neighbours' own force constants come from the strain alone.", "The pure crystal's own force constants and scattering rates were calculated once beforehand, in 203 core-hours, which the runs below leave out."]}, "run_times": ["r²SCAN relaxation in VASP, 2 runs (73 to 193 atoms): 1,072 to 4,540 s each on 32 vCPUs (AMD EPYC).", "r²SCAN relaxation in VASP (73 atoms): 313 s on 16 vCPUs (AMD EPYC).", "r²SCAN force constants in VASP (73 atoms): 1,130 s on 16 vCPUs (Intel Xeon).", "the change in the force constants, and the supercell's stability, 4 runs: 1 to 2 s each on 4 vCPUs (AMD EPYC, Intel Xeon).", "r²SCAN force constants in VASP, 2 runs (193 atoms): 1,973 to 2,177 s each on 32 vCPUs (AMD EPYC).", "the T-matrix, and the Boltzmann equation in phono3py, 3 runs: 179 to 185 s each on 16 vCPUs (AMD EPYC, Intel Xeon).", "the scattering's phase shifts, for any resonances, 3 runs: 64 to 66 s each on 16 vCPUs (AMD EPYC, Intel Xeon).", "HSE06 relaxation in VASP (73 atoms): 278 s on 16 vCPUs (Intel Xeon).", "HSE06 force constants in VASP (73 atoms): 1,679 s on 16 vCPUs (AMD EPYC).", "PBEsol relaxation in VASP (73 atoms): 84 s on 16 vCPUs (Intel Xeon).", "PBEsol force constants in VASP (73 atoms): 469 s on 16 vCPUs (AMD EPYC)."]}